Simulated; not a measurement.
{"formula": "Y7In3N2", "space_group": "Cmmm", "property": "electric field gradients and quadrupole couplings", "method": {"name": "r²SCAN", "program": "dft", "known_error": "In our tests on 74 crystals, 83 quadrupole couplings of various elements lay typically 10% from the measured ones, and within 25% four times in five, though small ones can be far off."}, "notes": ["The gradients are for atoms at rest. Vzz is the tensor's principal value of largest size. A coupling is the size of eQVzz/h, for the isotope's tabulated quadrupole moment Q (Stone, IAEA, INDC(NDS)-0833, 2021). A site's number counts its element's sites in the structure's order.", "Spin–orbit coupling is left out, which can move the gradients at and beside In. In our tests it moved some heavy elements' by next to nothing, and Bi's in Bi₂Se₃ by over half."], "caution": "Some of these results are doubtful; see the notes after them.", "structure": {"cell": {"a": 4.84, "b": 24.372, "c": 4.721}, "sites": [["Y", "2a", 0, 0, 0], ["Y", "4i", 0, 0.1992, 0], ["Y", "4i", 0, 0.398, 0], ["Y", "4j", 0, 0.0969, 0.5], ["In", "2c", 0.5, 0, 0.5], ["In", "4j", 0, 0.3065, 0.5], ["N", "4i", 0, 0.099, 0]], "relaxed_in": "r²SCAN", "starting_structure": "a calculated one from the Alexandria database"}, "values": {"sites": {"Y1": {"Vzz_1e21_V_per_m2": -13.6, "asymmetry": 0.15}, "Y2": {"Vzz_1e21_V_per_m2": -4.77, "asymmetry": 0.24}, "Y3": {"Vzz_1e21_V_per_m2": -13.9, "asymmetry": 0.06}, "Y4": {"Vzz_1e21_V_per_m2": -17.4, "asymmetry": 0.09}, "In1": {"Vzz_1e21_V_per_m2": 0.88, "asymmetry": 0.72, "Vzz_axis": "along b", "isotope": "115In", "quadrupole_coupling_size_MHz": 16.4, "highest_NQR_line_MHz": 2.61}, "In2": {"Vzz_1e21_V_per_m2": 8.32, "asymmetry": 0.57, "Vzz_axis": "along b", "isotope": "115In", "quadrupole_coupling_size_MHz": 155, "highest_NQR_line_MHz": 25.2}, "N": {"Vzz_1e21_V_per_m2": -1.32, "asymmetry": 0.4, "isotope": "14N", "quadrupole_coupling_size_MHz": 0.651, "highest_NQR_line_MHz": 0.554}}}, "ground_state": {"method": "r²SCAN", "program": "dft", "energy_above_hull_meV_per_atom": 39, "magnetic_order": "none"}, "notes_on_the_results": {"notes": ["By Löwdin's projections, In1's p orbital along the axis of Vzz holds 0.91 electrons, and the two across it 0.93 each on average; In2's p orbital along the axis of Vzz holds 0.76 electrons, and the two across it 0.90 each on average. These counts move charge from anions to cations, so they compare only between sites with like neighbours, and to about 0.03 electron. In our tests an imbalance of under 0.2 electron followed the gradient poorly.", "At Y1, Y2, Y3, Y4 and N, a coarser mesh of k-points may change the gradient by up to a quarter, or by 0.04 × 10²¹ V/m² where it is small."]}, "run_times": {"this_property": ["r²SCAN single point with electric field gradients, 2 runs (12 atoms): 8 s (360 k-points) and 14 s (704 k-points) on 16 vCPUs (AMD EPYC).", "r²SCAN single point (12 atoms, 360 k-points): 10 s on 16 vCPUs (AMD EPYC).", "Together these used 8.5 vCPU-minutes."]}}